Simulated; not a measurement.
{"formula": "Y2Zn3Al", "space_group": "Cm", "property": "electric field gradients and quadrupole couplings", "method": {"name": "r²SCAN", "program": "dft", "known_error": "In our tests on 74 crystals, 83 quadrupole couplings of various elements lay typically 10% from the measured ones, and within 25% four times in five, though small ones can be far off."}, "notes": ["The gradients are for atoms at rest. Vzz is the tensor's principal value of largest size. A coupling is the size of eQVzz/h, for the isotope's tabulated quadrupole moment Q (Stone, IAEA, INDC(NDS)-0833, 2021). A site's number counts its element's sites in the structure's order."], "caution": "Some of these results are doubtful; see the notes after them.", "values": {"sites": {"Y1": {"Vzz_1e21_V_per_m2": 4.58, "asymmetry": 0.78}, "Y2": {"Vzz_1e21_V_per_m2": -3.87, "asymmetry": 0.89}, "Zn1": {"Vzz_1e21_V_per_m2": 3.81, "asymmetry": 0.3, "isotope": "67Zn", "quadrupole_coupling_size_MHz": 11.2, "highest_NQR_line_MHz": 3.31}, "Zn2": {"Vzz_1e21_V_per_m2": 3.3, "asymmetry": 0.11, "isotope": "67Zn", "quadrupole_coupling_size_MHz": 9.75, "highest_NQR_line_MHz": 2.92}, "Zn3": {"Vzz_1e21_V_per_m2": 4.07, "asymmetry": 0.16, "isotope": "67Zn", "quadrupole_coupling_size_MHz": 12.0, "highest_NQR_line_MHz": 3.58}, "Al": {"Vzz_1e21_V_per_m2": 1.44, "asymmetry": 0.44, "Vzz_axis": "at 64° to its shortest bond (to Zn)", "isotope": "27Al", "quadrupole_coupling_size_MHz": 5.1, "highest_NQR_line_MHz": 1.48}}}, "structure": {"cell": {"a": 10.335, "b": 4.452, "c": 7.17, "beta": 133.23}, "sites": [["Y", "2a", 0, 0, 0], ["Y", "2a", 0.0679, 0, 0.5726], ["Zn", "2a", 0.3689, 0, 0.5714], ["Zn", "2a", 0.699, 0, 0.998], ["Zn", "2a", 0.7019, 0, 0.4033], ["Al", "2a", 0.3723, 0, 0.1721]], "relaxed_in": "r²SCAN", "starting_structure": "a guess, made by putting other elements into another crystal's structure, and relaxing or resizing it with learned potentials"}, "ground_state": {"method": "r²SCAN", "program": "dft", "energy_above_hull_meV_per_atom": 0, "magnetic_order": "none"}, "notes_on_the_results": {"notes": ["By Löwdin's projections, Al's p orbital along the axis of Vzz holds 1.03 electrons, and the two across it 1.06 each on average. These counts move charge from anions to cations, so they compare only between sites with like neighbours, and to about 0.03 electron. In our tests an imbalance of under 0.2 electron followed the gradient poorly.", "At Y1, Y2, Zn1, Zn2 and Zn3, a coarser mesh of k-points may change the gradient by up to a quarter, or by 0.04 × 10²¹ V/m² where it is small.", "Where the asymmetry is near 1, Vzz's sign and axis say little.", "The remaining notes are on the crystal's structure and ground state.", "Learned potentials relaxed some other structures of this formula and put them higher, and DFT didn't calculate them, so one may still be lower."]}, "run_times": {"this_property": ["r²SCAN single point with electric field gradients, 2 runs (6 atoms): 27 s (1,620 k-points) and 39 s (3,456 k-points) on 16 vCPUs.", "r²SCAN single point (6 atoms, 768 k-points): 36 s on 4 vCPUs (AMD EPYC).", "Together these used 20 vCPU-minutes."]}}